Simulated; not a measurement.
{"formula": "Ba5TeSe4", "space_group": "Immm", "property": "band gap under pressure", "method": {"name": "r²SCAN+rVV10, from cells of slightly less and more volume with the shape and atoms relaxed, at 0 K", "program": "dft", "known_error": "In our tests of r²SCAN on nine mostly stiff crystals without moments, the gap's dE/d ln V was on average 1.0 eV from the measured one and its dE/dP 7 meV per GPa, though a soft crystal's error per GPa can be many times that."}, "notes": ["The slopes leave out spin–orbit coupling, which can change them.", "The remaining notes are on the crystal's structure and ground state.", "The gap in r²SCAN+rVV10 is typically 20 to 30% too narrow, by our tests.", "With spin–orbit coupling a gap in r²SCAN+rVV10 is usually too narrow, so it needn't be nearer the real one than the gap without."], "values": {"gap_slope_with_pressure_meV_per_GPa": -47.5, "gap_slope_with_log_volume_eV": 1.83, "least_direct_gap_slope_with_log_volume_eV": 2.22, "hydrostatic_bulk_modulus_GPa": 38.5}, "structure": {"cell": {"a": 4.723, "b": 6.708, "c": 23.667}, "sites": [["Ba", "2a", 0, 0, 0], ["Ba", "4i", 0, 0, 0.1987], ["Ba", "4i", 0, 0, 0.3934], ["Te", "2d", 0.5, 0, 0.5], ["Se", "4j", 0.5, 0, 0.1009], ["Se", "4j", 0.5, 0, 0.2971]], "relaxed_in": "r²SCAN+rVV10", "starting_structure": "a calculated one from the Alexandria database"}, "ground_state": {"method": "r²SCAN+rVV10", "program": "dft", "energy_above_hull_meV_per_atom": 14, "band_gap_eV": 2.1, "band_gap_with_spin_orbit_eV": 1.92, "magnetic_order": "none"}, "notes_on_the_results": {"notes": ["With 2% less and more volume (steps of 0.02 in ln V), and the shape and atoms relaxed, the pressure changes by +0.80 and −0.74 GPa, which is a bulk modulus of 38.5 GPa. Each 1% of volume changes a by 0.33%, b by 0.34% and c by 0.33%.", "The r²SCAN+rVV10 gap changes by −38 meV when squeezed and by +35 meV when stretched, so dE/d ln V is 1.83 eV and dE/dP is −47.5 meV per GPa.", "The least direct gap changes by −46 meV when squeezed and by +43 meV when stretched, so its dE/d ln V is 2.22 eV and its dE/dP is −57.6 meV per GPa."]}, "run_times": {"this_property": ["r²SCAN+rVV10 relaxation in a fixed cell, 6 runs (10 atoms, 120 k-points): from 13 s to 38 s (both of those: 3 steps) on 16 vCPUs (Intel Xeon), summing to 1.8 min.", "r²SCAN+rVV10 single point with band energies, 3 runs (10 atoms, 25 k-points, bands at 30 k-points): 29 to 32 s each on 4 vCPUs (Intel Xeon), summing to 92 s.", "Together these used 34 vCPU-minutes."]}}